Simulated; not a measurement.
{"formula": "Sr2LaNpO6", "space_group": "P2_1/c", "property": "refractive index and optical absorption", "method": {"name": "r²SCAN by independent particles, moved to HSE06's gap, without excitons, local fields, phonons or spin–orbit coupling", "program": "dft", "known_error": "We have no test on magnets, and in our tests on 54 other crystals with direct gaps over 1.2 eV, it missed the refractive index measured below the gap by 3% on average."}, "notes": ["Spin–orbit coupling, which is left out, splits a partly filled f shell, and may change the gap and this spectrum markedly.", "The onsets share the error of HSE06's gap. We have no test on such magnets, and in our tests on four magnetic dioxides of actinides HSE06 missed the measured gap by 0.3 eV on average.", "The remaining notes are on the crystal's structure and ground state.", "A partly filled 5f shell has several states in r²SCAN, and a calculation can end in one that is up to 0.1 eV per atom above the lowest, with another gap and another ranking of the magnetic orders.", "The ground state's moments on neptunium are the spins alone, without the orbital moments that spin–orbit coupling brings. The real moments on neptunium, and their order, may be quite different, or they may vanish.", "r²SCAN puts the filled 5f levels of neptunium too high and the empty ones too low, so the real gap may be much wider than r²SCAN's, as it was by 1.5 to 2 eV in our tests of three dioxides.", "With spin–orbit coupling a gap in r²SCAN is usually too narrow, so it needn't be nearer the real one than the gap without.", "r²SCAN can choose the wrong magnetic order, or give one to a crystal that really has none."], "caution": "Some of these results are doubtful; see the notes after them.", "structure": {"cell": {"a": 6.038, "b": 6.221, "c": 10.522, "beta": 124.76}, "sites": [["Sr", "4e", 0.2587, 0.0488, 0.7467], ["La", "2a", 0, 0, 0], ["Np", "2d", 0.5, 0, 0.5], ["O", "4e", 0.1504, 0.0545, 0.2654], ["O", "4e", 0.2634, 0.6811, 0.0518], ["O", "4e", 0.3846, 0.2153, 0.0682]], "relaxed_in": "r²SCAN", "starting_structure": "a calculated one from the Alexandria database"}, "values": {"refractive_index_at_long_wavelengths": 1.93, "electronic_permittivity": 3.73, "refractive_index_at_589_nm": 1.97, "refractive_index_at_589_nm_by_polarisation": {"at 58° from c": 1.95, "along b": 1.97, "at 23° from a": 1.98}, "birefringence_at_long_wavelengths": 0.025, "birefringence_at_589_nm": 0.025, "abbe_number": 39, "onset_of_direct_absorption_at_1_per_μm_eV": 4.18, "onset_above_band_gap_eV": 0.96, "onset_of_direct_absorption_at_10_per_μm_eV": 5.7, "direct_absorption_at_589_nm_per_μm": 0, "efficiency_of_an_ideal_solar_cell_0.5_μm_thick_by_direct_absorption_percent": 0.4}, "ground_state": {"method": "r²SCAN", "program": "dft", "energy_above_hull_meV_per_atom": 20, "magnetic_order": "antiferromagnetic", "kind_of_order_is_decided_in_this_method": false}, "notes_on_the_results": {"notes": ["Every transition is moved up by 2.06 eV, which makes the least direct gap 3.24 eV, as in HSE06. The band gap in HSE06 is 3.22 eV, and without phonons nothing is absorbed between the two.", "The transition across r²SCAN's least direct gap is forbidden or nearly so: its Kane energy 2|p|²/m is under 0.01 eV. No transition at that point up to 3.0 eV higher has a mean Kane energy of 1 eV.", "Direct absorption that is under 1 per μm, but can still matter in a thick piece, begins at the least direct gap of 3.24 eV.", "Some polarisation reaches 1 per μm at 3.64 eV, and each has done so by 4.20 eV. But they don't all reach it at once until 5.38 eV.", "Up to 10 eV, the mean ε₂, smoothed by 0.1 eV, has peaks of 2.7 at 6.0 eV and 5.1 at 9.2 eV.", "The shift exceeds the gap that it corrects, so the strength of the absorption near the edge is uncertain. Where that absorption is strong, the index is uncertain too, even at long wavelengths. In a magnet one shift for all transitions is crude, and those within an ion's own shell, which colour many such crystals, are missing. With Np, spin–orbit coupling could lower the edge by anything from almost nothing to about 1.2 eV, and no value from this spectrum is corrected for that. If p, d or f levels of Np form a band edge, spin–orbit coupling mixes them, which can brighten a weak or forbidden transition, though not one that parity forbids, and can shrink the spread between polarisations. r²SCAN misplaces the f levels of La and Np, so the transitions from or to them are unreliable.", "The remaining notes are on the crystal's structure and ground state.", "The magnetic order is undecided, since the lowest states are too close to rank with confidence.", "The gap depends on the order: in r²SCAN and on the same k-points, another state, with a net moment of 2.0 μB per formula unit, has a gap that is 0.10 eV narrower.", "The ground state's band edges weren't searched for again with spin–orbit coupling, so its gap with that may be too wide."]}, "run_times": {"this_property": ["HSE06 single point with band energies, 2 runs (40 atoms, 12 k-points, bands at 7 k-points, spin-polarised): 35 to 37 min each on 32 vCPUs (Intel Xeon).", "PBEsol+U single point, 2 runs (40 atoms, 9 k-points, spin-polarised): 36 to 40 s each on 4 vCPUs (Intel Xeon).", "PBEsol+U search for the lowest filling of the orbitals (40 atoms, 9 k-points, spin-polarised, light settings): 3.6 min on 4 vCPUs (Intel Xeon).", "r²SCAN single point with independent-particle optics, 2 runs (40 atoms, 54 k-points, spin-polarised): 3.5 min (1 k-point for the optics, 189 empty bands) and 91 min (268 empty bands, k·p interpolation between the k-points) on 16 vCPUs (Intel Xeon).", "Together these used 64 vCPU-hours."]}}